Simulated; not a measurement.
{"formula": "Sc6Ru7Ga16", "space_group": "Fm-3m", "property": "vacancy", "of": {"defect": "Ga vacancy", "site": ["Ga", "32f", 0.125, 0.125, 0.125], "charge": 0}, "method": {"name": "r²SCAN supercell, relaxed in a fixed cell", "program": "dft", "known_error": "In 25 pure metals the vacancy's energy was 0.3 eV from the measured one on average and up to 1.1 eV off; no alloy or metallic compound was checked, and of magnetic compounds only two oxides, whose O vacancies were 0.3 and 0.9 eV too high."}, "notes": ["It is in a supercell of 58 atoms that repeats every 8.7 Å.", "In the compound the chemical potential of Ga is at most its element's, and wherever it is lower, the vacancy costs less by as much.", "An element's sites are numbered in the order in which the structure lists them."], "structure": {"cell": {"a": 12.328}, "sites": [["Sc", "24e", 0.2741, 0, 0], ["Ru", "4a", 0, 0, 0], ["Ru", "24d", 0, 0.25, 0.25], ["Ga", "32f", 0.125, 0.125, 0.125], ["Ga", "32f", 0.3455, 0.3455, 0.3455]], "relaxed_in": "r²SCAN", "starting_structure": "a calculated one from the Materials Project"}, "values": {"formation_energy_with_its_atom_put_in_its_element_eV": 1.51, "the_same_with_no_atom_moved_eV": 1.9, "element_as": "α-Ga (space group Cmce)", "change_of_net_moment_muB": 0.0}, "ground_state": {"method": "r²SCAN", "program": "dft", "energy_above_hull_meV_per_atom": 46, "magnetic_order": "none"}, "notes_on_the_results": {"notes": ["Of the sites that DFT relaxed, the cheapest is Ga1.", "Relaxing moves the nearest atoms: 4 Ru by 0.05 to 0.25 Å outwards; 6 Ga by between 0.13 Å inwards and 0.01 Å outwards; 3 Sc by 0.27 Å inwards.", "A learned potential (PET-OMat) gave DFT its first guesses, and found no other low minimum by pushing the atoms around this vacancy. Also relaxed: Ga2, 0.36 eV higher (its largest move is Ru's 0.22 Å). That comparison is only on the relaxation's coarser k-points."]}, "run_times": {"this_property": ["The learned potential PET-OMat, relaxations of a supercell with a vacancy (57 atoms, 2 defect positions): 66 s on 16 vCPUs (AMD EPYC).", "r²SCAN relaxation in a fixed cell, 3 runs (25 k-points): from 53 s (58 atoms, 4 steps) to 1.9 min (57 atoms, 8 steps) on 16 vCPUs (AMD EPYC), summing to 3.9 min.", "r²SCAN single point, 9 runs: from 25 s (29 atoms, 400 k-points) to 4.0 min (57 atoms, 200 k-points) on 16 vCPUs (AMD EPYC), summing to 22 min.", "r²SCAN single point (29 atoms, 50 k-points): 23 s on 4 vCPUs (AMD EPYC).", "Together these used 7.3 vCPU-hours.", "Its runs, timed or not, include those on the perfect crystal, but not any shared ones behind its element's energy."]}}